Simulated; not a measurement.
{"formula": "Ca4TeSe3", "space_group": "P2/c", "property": "spin–orbit splittings at the band edges", "method": {"name": "r²SCAN with spin–orbit coupling", "program": "dft", "known_error": "In our tests on 11 semiconductors with no atom heavier than tellurium, r²SCAN's split-off energies were typically 5% under the measured ones (in Carrier and Wei, arXiv:cond-mat/0403409), while its gaps are usually too narrow, and its spin splittings have had only one test against measurement (Sakano et al., arXiv:1205.3005)."}, "notes": ["The bands, and so the gap, were made self-consistent with spin–orbit coupling, with no atom moved.", "The crystal has an inversion, which with time reversal keeps every level twofold, so no band's spins are split.", "The remaining notes are on the crystal's structure and ground state.", "The gap in r²SCAN+rVV10 is typically 20 to 30% too narrow, by our tests.", "With spin–orbit coupling a gap in r²SCAN+rVV10 is usually too narrow, so it needn't be nearer the real one than the gap without."], "values": {"r²SCAN_gap_without_the_coupling_eV": 2.2, "r²SCAN_gap_with_the_coupling_eV": 2.03, "valence_top_at": "Γ", "conduction_bottom_at": "Γ", "valence_split_off_energy_eV": 0.58, "valence_spin_splitting_meV": 0, "valence_spin_splitting_coefficient_α_eV_Å": 0, "conduction_spin_splitting_meV": 0, "conduction_spin_splitting_coefficient_α_eV_Å": 0}, "structure": {"cell": {"a": 7.377, "b": 8.523, "c": 7.371, "beta": 109.51}, "sites": [["Ca", "4g", 0.2521, 0.1178, 0.0077], ["Ca", "4g", 0.2634, 0.3673, 0.4978], ["Te", "2e", 0, 0.6257, 0.25], ["Se", "2e", 0, 0.1231, 0.25], ["Se", "2f", 0.5, 0.3728, 0.25], ["Se", "2f", 0.5, 0.8769, 0.25]], "relaxed_in": "r²SCAN+rVV10", "starting_structure": "a calculated one from the Alexandria database"}, "ground_state": {"method": "r²SCAN+rVV10", "program": "dft", "energy_above_hull_meV_per_atom": 20, "magnetic_order": "none"}, "notes_on_the_results": {"notes": ["Without the coupling, the valence edge at Γ has three levels within 90 meV. With it, the second pair of levels there lies 66 meV lower than the first, and the third 612 meV lower. That fits one threefold level which the crystal field has split, with a split-off energy of 576 meV, though the levels' orbitals weren't examined.", "Without the coupling, the conduction edge isn't a threefold level that lies clear of the other bands, so it gets no split-off energy."]}, "run_times": {"this_property": ["r²SCAN single point (16 atoms, 3×3×3 k-mesh): 15 s on 4 vCPUs (AMD EPYC).", "r²SCAN single point (16 atoms, 90 k-points): 11 s on 16 vCPUs (AMD EPYC).", "r²SCAN single point with band energies (16 atoms, 3×3×3 k-mesh, bands at 46 k-points): 12 s on 16 vCPUs (AMD EPYC).", "r²SCAN single point with band energies (16 atoms, 3×3×3 k-mesh, bands at 12 k-points): 39 s on 4 vCPUs (AMD EPYC).", "r²SCAN+SOC single point with band energies (16 atoms, 3×3×3 k-mesh, with a search for the band edges over many further k-points): 32 s on 16 vCPUs (AMD EPYC).", "Together these used 18 vCPU-minutes."]}}